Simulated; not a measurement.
{"formula": "Mg5Rh4Bi", "space_group": "P4/mmm", "property": "plasma frequency and Fermi velocity", "method": {"name": "r²SCAN", "program": "The DFT code and BoltzTraP2 26.3.1", "known_error": "In our tests on 28 metals, its plasma frequencies missed the measured ones by 13% in the median and were mostly too high, most of all in the magnets Fe and FeSn, at 1.7 and 2.6 times the measured."}, "notes": ["BoltzTraP2 interpolated the bands from 816 irreducible k-points. The sums over the Fermi surface are at 300 K, without spin–orbit coupling. The plasma frequency is Drude's, unscreened. All electrons are taken to have one mean free path λ, which isn't calculated. Correlations that make electrons heavier are left out."], "values": {"plasma_frequency_eV": 6.3, "rms_fermi_velocity_1e5_m_per_s": 8.19, "resistivity_times_mean_free_path_1e-16_ohm_m2": 11.0, "lowest_plasma_frequency_eV": 4.42, "highest_plasma_frequency_eV": 7.06, "resistivity_times_mean_free_path_along_best_axis_1e-16_ohm_m2": 9.0, "resistivity_times_mean_free_path_along_worst_axis_1e-16_ohm_m2": 19.6}, "structure": {"cell": {"a": 3.183, "c": 16.699}, "sites": [["Mg", "1a", 0, 0, 0], ["Mg", "2g", 0, 0, 0.1785], ["Mg", "2g", 0, 0, 0.3536], ["Rh", "2h", 0.5, 0.5, 0.0891], ["Rh", "2h", 0.5, 0.5, 0.2708], ["Bi", "1d", 0.5, 0.5, 0.5]], "relaxed_in": "r²SCAN", "starting_structure": "a calculated one from the Alexandria database"}, "ground_state": {"method": "r²SCAN", "program": "dft", "energy_above_hull_meV_per_atom": 61, "magnetic_order": "none"}, "notes_on_the_results": {"notes": ["The plasma frequency is 7.06 eV in the ab plane and 4.42 along c, with a root mean square of 6.30. On their own k-mesh, these sums have 0.38 states per eV and atom at the Fermi level.", "The resistivity times λ is 9.00 × 10⁻¹⁶ Ω m² in the ab plane and 19.6 along c, with a harmonic mean of 11.0."]}, "run_times": {"this_property": ["r²SCAN single point with band energies (10 atoms, 288 k-points, bands at 57 k-points): 12 s on 4 vCPUs (AMD EPYC).", "r²SCAN single point with band energies, 6 runs (10 atoms, 288 k-points): from 9 s (bands at 144 k-points) to 18 s (bands at 816 k-points) on 16 vCPUs (AMD EPYC), summing to 88 s.", "BoltzTraP2, band interpolation and Boltzmann transport, 4 runs (10 atoms, 10 bands): from 15 s (57 irreducible k-points) to 28 s (816 irreducible k-points) on 4 vCPUs (AMD EPYC), summing to 79 s.", "Together these used 30 vCPU-minutes."]}}